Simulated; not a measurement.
{"film": "amorphous Ga–Zn oxide (Ga:Zn = 1:1)", "defect": "an oxygen vacancy", "method": "Plane-wave PAW DFT in VASP 6.6.1, with the potentials In_d, Ga_d_GW, Zn, O and H, at 450 eV, in a periodic amorphous cell of about 72 metal atoms, made self-consistent at the one k-point (¼, ¼, ¼). Each run begins with a rough one in PBEsol, which in a charged cell gives a BRMIX warning, as it starts from neutral atoms. Every run is a single point at a structure that r²SCAN relaxed in our DFT code, in a cell that a learned potential had quenched. A defect's structure is a minimum from a search about one site. It needn't be the lowest there, nor its charge the stable one. The cell has one defect for about 100 O, and a uniform background cancels any charge. Its O are matched to the perfect film's by the least movement, which also names any vacant site, and a distance from the defect is from the nearest of that site and its H. r²SCAN and LAK are meta-GGAs, and HSE06 is a screened hybrid. A shift is a core electron's binding energy, as XPS sees it, less its element's mean in the perfect cell. An initial-state shift has no hole, and is that of the depth of r²SCAN's 1s level, for the metals too. A shift with the hole comes from the cost in total energy of taking an electron from one atom's O 1s, In 3d, Ga 2p or Zn 2p shell and out of the cell, while the valence electrons relax, without spin, and the atoms and the other core electrons are held. That cost less the 1s level's depth is set against its mean over eight O, or two atoms of that metal, drawn at random from the perfect cell, and the difference is added to the initial-state shift. A defect's cell is aligned with the perfect one on the levels of the half of the atoms that lie furthest from the defect. The atoms described are any hydroxyl's O, the nearest metal to any H on metal and, where electrons are trapped, the nearby metal or pair of metals whose spheres gain most s electrons in r²SCAN. Beside an H, those must also match the metals that hold the electrons in our DFT code. If that leaves no O or no metal, the most changed one is added, which is that within 4 Å whose 1s level the defect moves most, up or down. In, Ga and Zn count as bonded to O within 2.65, 2.35 and 2.5 Å, and to H within 2.45, 2.2 and 2.25, and H to O within 1.3. Sites with no such form, which can be most of them, give no value. Two sites that lead to one form count once, and a quantity is over those that have it in all its methods.", "film's_making": "The film is modelled by 8 cubic, periodic and stoichiometric cells of 162 atoms, with no surface and no hydrogen of their own. A learned potential cooled each from a melt, at 10 K/ps from 1,900 to 700 K, at no pressure. r²SCAN relaxed the cells to zero pressure, though a cube keeps a shear stress of about 1 GPa, and aged them: it put a vacancy (neutral, and +2) or a proton at each O, or a hydride beside each metal atom, relaxed, undid that and relaxed again, and kept any form that was over 0.04 eV lower with no O–O or metal–metal bond. A wider search can still find lower ones. A sputtered or ALD film isn't made so, and its structure may differ.", "known_errors": "An initial-state shift can have the wrong sign beside a defect: in our first 450 or so defects, r²SCAN's hole added 0.4 to 1.0 eV at a hydroxyl, and took 0.3 to 1.0 eV from a metal with trapped electrons, 0.2 ± 0.1 from a hydride's metal and 0.1 ± 0.2 from an O beside a vacancy. Beside a charged defect that was alone, with no free carriers, the shifts would be roughly 0.2 eV higher for each positive charge and lower for each negative one, which can be 100% of them, and that isn't added. The few drawn atoms leave the zero of the shifts with a hole unsure by about 0.04 eV, or 8% of a shift of 0.5 eV. In five defects' cells, a cutoff of 600 eV or four k-points moved r²SCAN's shifts by at most 0.01 eV, or 2% of their mean size. Between gases, such shifts were within about 5% of those of PySCF with all electrons, though each metal had only two or three gases. No larger cell was tried, and no second code has repeated a film.", "lab_check": "Against hydroxyls' measured O 1s shifts in eight crystalline hydroxides and oxyhydroxides, r²SCAN's were 14% (0.16 eV) off on average, mostly too small, which passes our bar of 25%. LAK's and HSE06's were 12% off. In amorphous InGaZnO₄, ZnGa₂O₄ and ZnAl₂O₄, seven separations of O 1s from a metal's line, less the same in that metal's own oxide, were 92% (0.23 eV) off in r²SCAN, which misses that bar, though the sources themselves scatter by 0.1 to 0.3 eV. The shifts of metal–metal bonds in GaSe and InSe had the right sign and were 33% too small, but are too few for a test. No shift at a vacancy or a hydride was checked.", "summary_of": "XPS shifts", "density_g/cm³": 5.17, "cells": 8, "the Ga 2p shift of a metal with a share of the trapped electrons at charge 0, with the hole, in eV": {"values": 38, "how_many_of_those_are_of_a_form_that": {"leaves a lasting rearrangement of the film": 5}, "mean": {"r²SCAN": -0.31, "LAK": -0.31, "HSE06": -0.34}, "standard_deviation": {"r²SCAN": 0.25, "LAK": 0.27, "HSE06": 0.28}, "least": {"r²SCAN": -0.98, "LAK": -1.0, "HSE06": -1.07}, "most": {"r²SCAN": 0.14, "LAK": 0.18, "HSE06": 0.16}}, "the Ga 2p shift of the most changed metal within 4 Å at charge +2, with the hole, in eV": {"values": 9, "how_many_of_those_are_of_a_form_that": {"leaves a lasting rearrangement of the film": 4, "lies over another that a wider search found at its site": 1}, "mean": {"r²SCAN": 0.83, "LAK": 0.81, "HSE06": 0.91}, "standard_deviation": {"r²SCAN": 0.25, "LAK": 0.23, "HSE06": 0.29}, "least": {"r²SCAN": 0.43, "LAK": 0.43, "HSE06": 0.47}, "most": {"r²SCAN": 1.14, "LAK": 1.14, "HSE06": 1.28}}, "the O 1s shift of the most changed O within 4 Å at charge +2, with the hole, in eV": {"values": 36, "how_many_of_those_are_of_a_form_that": {"leaves a lasting rearrangement of the film": 19, "lies over another that a wider search found at its site": 8}, "mean": {"r²SCAN": 0.43, "LAK": 0.44, "HSE06": 0.46}, "standard_deviation": {"r²SCAN": 0.57, "LAK": 0.58, "HSE06": 0.61}, "least": {"r²SCAN": -1.02, "LAK": -1.04, "HSE06": -1.06}, "most": {"r²SCAN": 1.34, "LAK": 1.36, "HSE06": 1.43}, "mean_by_the_atom's_neighbours,_or_for_a_hydroxyl's_H_by_its_O's": {"Ga2Zn (12 values)": {"r²SCAN": 0.39, "LAK": 0.41, "HSE06": 0.42}, "Ga2Zn2 (3 values)": {"r²SCAN": 0.49, "LAK": 0.5, "HSE06": 0.53}, "Ga3 (5 values)": {"r²SCAN": 0.91, "LAK": 0.95, "HSE06": 0.98}, "Ga3Zn (5 values)": {"r²SCAN": 0.99, "LAK": 1.01, "HSE06": 1.05}, "GaZn2 (7 values)": {"r²SCAN": -0.17, "LAK": -0.17, "HSE06": -0.18}}}, "the O 1s shift of the most changed O within 4 Å at charge 0, with the hole, in eV": {"values": 32, "how_many_of_those_are_of_a_form_that": {"leaves a lasting rearrangement of the film": 3}, "mean": {"r²SCAN": -0.1, "LAK": -0.1, "HSE06": -0.1}, "standard_deviation": {"r²SCAN": 0.44, "LAK": 0.45, "HSE06": 0.47}, "least": {"r²SCAN": -1.11, "LAK": -1.14, "HSE06": -1.17}, "most": {"r²SCAN": 0.71, "LAK": 0.72, "HSE06": 0.76}, "mean_by_the_atom's_neighbours,_or_for_a_hydroxyl's_H_by_its_O's": {"Ga2Zn (10 values)": {"r²SCAN": -0.01, "LAK": 0.0, "HSE06": 0.0}, "Ga2Zn2 (6 values)": {"r²SCAN": 0.22, "LAK": 0.21, "HSE06": 0.22}, "Ga3 (4 values)": {"r²SCAN": 0.21, "LAK": 0.22, "HSE06": 0.23}, "GaZn2 (6 values)": {"r²SCAN": -0.59, "LAK": -0.61, "HSE06": -0.62}, "GaZn3 (5 values)": {"r²SCAN": -0.14, "LAK": -0.16, "HSE06": -0.14}}}, "the Zn 2p shift of a metal with a share of the trapped electrons at charge 0, with the hole, in eV": {"values": 21, "how_many_of_those_are_of_a_form_that": {"leaves a lasting rearrangement of the film": 1}, "mean": {"r²SCAN": 0.16, "LAK": 0.13, "HSE06": 0.1}, "standard_deviation": {"r²SCAN": 0.29, "LAK": 0.3, "HSE06": 0.3}, "least": {"r²SCAN": -0.37, "LAK": -0.42, "HSE06": -0.5}, "most": {"r²SCAN": 0.78, "LAK": 0.75, "HSE06": 0.73}, "mean_by_the_atom's_neighbours,_or_for_a_hydroxyl's_H_by_its_O's": {"2 O (5 values)": {"r²SCAN": 0.38, "LAK": 0.35, "HSE06": 0.32}, "3 O (16 values)": {"r²SCAN": 0.09, "LAK": 0.06, "HSE06": 0.04}}}, "the Zn 2p shift of the most changed metal within 4 Å at charge +2, with the hole, in eV": {"values": 27, "how_many_of_those_are_of_a_form_that": {"leaves a lasting rearrangement of the film": 15, "lies over another that a wider search found at its site": 7}, "mean": {"r²SCAN": 0.5, "LAK": 0.5, "HSE06": 0.52}, "standard_deviation": {"r²SCAN": 0.45, "LAK": 0.46, "HSE06": 0.47}, "least": {"r²SCAN": -0.59, "LAK": -0.64, "HSE06": -0.62}, "most": {"r²SCAN": 1.33, "LAK": 1.31, "HSE06": 1.42}, "mean_by_the_atom's_neighbours,_or_for_a_hydroxyl's_H_by_its_O's": {"3 O (7 values)": {"r²SCAN": 0.87, "LAK": 0.86, "HSE06": 0.92}, "4 O (20 values)": {"r²SCAN": 0.37, "LAK": 0.37, "HSE06": 0.39}}}, "the change from the perfect film in the mean initial-state shift of the O within 4 Å of the defect at charge +2, in eV": {"values": 36, "how_many_of_those_are_of_a_form_that": {"leaves a lasting rearrangement of the film": 19, "lies over another that a wider search found at its site": 8}, "mean": {"r²SCAN": 0.2}, "standard_deviation": {"r²SCAN": 0.14}, "least": {"r²SCAN": -0.06}, "most": {"r²SCAN": 0.57}}, "the change from the perfect film in the mean initial-state shift of the O within 4 Å of the defect at charge 0, in eV": {"values": 32, "how_many_of_those_are_of_a_form_that": {"leaves a lasting rearrangement of the film": 3}, "mean": {"r²SCAN": -0.03}, "standard_deviation": {"r²SCAN": 0.08}, "least": {"r²SCAN": -0.19}}, "the change from the perfect film in the number of the cell's O with an initial-state shift of over +0.8 eV at charge +2": {"values": 36, "how_many_of_those_are_of_a_form_that": {"leaves a lasting rearrangement of the film": 19, "lies over another that a wider search found at its site": 8}, "mean": {"r²SCAN": 2.22}, "standard_deviation": {"r²SCAN": 1.85}, "least": {"r²SCAN": -1.0}, "most": {"r²SCAN": 7.0}}, "the change from the perfect film in the number of the cell's O with an initial-state shift of over +0.8 eV at charge 0": {"values": 32, "how_many_of_those_are_of_a_form_that": {"leaves a lasting rearrangement of the film": 3}, "mean": {"r²SCAN": 0.09}, "standard_deviation": {"r²SCAN": 0.89}, "least": {"r²SCAN": -2.0}, "most": {"r²SCAN": 2.0}}}